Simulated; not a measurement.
{"formula": "Ge3N4", "space_group": "P31c", "property": "surface energy and band edges", "of": {"face": "(1 1 -2 0)", "terminations": ["Ge, with 2 N at 0.33 Å beneath it as cut", "GeN2, with N at 0.16 Å beneath it as cut"]}, "method": {"name": "r²SCAN on a slab, with HSE06 for the band edges that are marked so", "program": "dft", "known_error": "We haven't tested such a face's values against measurement."}, "notes": ["The surface stress is rough: in our test on one face of a metal, it went from 0.8 to 1.9 N/m with the mesh and the thickness.", "The cut breaks 11.8 Ge–N (1.82 to 1.84 Å) bonds per nm², for the two new faces together.", "The slab's two sides differ, so its energy and stress are their means, and any pair of numbers is in the order of the terminations.", "The slab is bare and stoichiometric. A learned potential (PET-OMat) chose its cut and starting positions, from which r²SCAN relaxed it, with its middle held. A reconstruction may have been missed.", "The remaining notes are on the crystal's structure and ground state.", "The gap in r²SCAN is typically 20 to 30% too narrow, by our tests."], "caution": "Some of these results are doubtful; see the notes after them.", "structure": {"cell": {"a": 8.215, "c": 5.94}, "sites": [["Ge", "6c", 0.0823, 0.5115, 0], ["Ge", "6c", 0.0859, 0.8326, 0.2963], ["N", "2a", 0, 0, 0.2972], ["N", "2b", "1/3", "2/3", 0.9391], ["N", "6c", 0.0032, 0.6835, 0.0428], ["N", "6c", 0.0447, 0.3884, 0.2722]], "relaxed_in": "r²SCAN", "starting_structure": "a calculated one from the Materials Project", "slab": {"atoms": 140, "thickness_A": 20.5, "surface_cell": {"a": 5.94, "b": 14.23, "gamma": 90.0}}}, "values": {"mean_surface_energy_J_per_m2": 2.41, "ionisation_energy_eV": null, "electron_affinity_eV": null, "mean_tensile_surface_stress_averaged_over_directions_N_per_m": 0.9, "outer_atoms_move_out_from_slab_middle_A": [{"Ge": -0.07}, {"Ge": -0.34, "N": {"least": 0.07, "greatest": 0.21}}]}, "ground_state": {"method": "r²SCAN", "program": "dft", "energy_above_hull_meV_per_atom": 0, "magnetic_order": "none"}, "notes_on_the_results": {"notes": ["Once relaxed, the slab seems to have an electric field inside, which tilts its levels from one face to the other. So its levels are unreliable, and aren't given as values.", "Relaxing forms new Ge–N bonds of 1.98 Å in place of severed ones.", "The slab has no gap, because its faces have states of their own or charge passes between them. Moments or a larger reconstruction could open a gap and lower the energy.", "Another cut of this face gives 2.03 J/m², as the mean of its two sides."]}, "run_times": {"this_property": ["The learned potential PET-OMat, first guess at the structure, which DFT may not use (28 atoms): 7 s on 4 vCPUs (AMD EPYC).", "The learned potential PET-OMat, screening and relaxations of candidate slabs, 5 runs: from 1.9 min (at most 128 atoms, 1 face) to 5.9 min (at most 200 atoms, 4 faces) on 16 vCPUs, summing to 20 min.", "r²SCAN single point, 23 runs: from 20 s (84 atoms, 9 k-points, cell with vacuum) to 15 min (140 atoms, 40 k-points, cell with vacuum) on 16 vCPUs, summing to 79 min.", "r²SCAN single point, 6 runs: from 15 s (56 atoms, 4 k-points, cell with vacuum) to 62 s (28 atoms, 90 k-points) on 4 vCPUs (AMD EPYC), summing to 3.2 min.", "r²SCAN relaxation in a fixed cell, 10 runs (cell with vacuum): from 16 s (56 atoms, 4 k-points, 6 steps) to 7.2 min (140 atoms, 21 k-points, 5 steps) on 16 vCPUs, summing to 23 min.", "HSE06 single point with band energies (28 atoms, 36 k-points, bands at 1 k-point): 52 s on 16 vCPUs (AMD EPYC).", "r²SCAN single point with band energies, 2 runs (28 atoms, bands at 1 k-point): 17 s (24 k-points) and 19 s (36 k-points) on 4 vCPUs (AMD EPYC).", "r²SCAN single point with band energies, 2 runs (cell with vacuum): 54 s (84 atoms, 9 k-points, bands at 8 k-points) and 3.4 min (140 atoms, 10 k-points, bands at 18 k-points) on 16 vCPUs.", "HSE06 single point, 2 runs (56 atoms, cell with vacuum): 4.5 min (4 k-points) and 42 min (12 k-points) on 16 vCPUs (AMD EPYC).", "HSE06 single point, 2 runs (84 atoms, cell with vacuum): 33 min (6 k-points) and 70 min (8 k-points) on 32 vCPUs (AMD EPYC).", "Together these used 101 vCPU-hours.", "These runs were for 5 cuts of its faces together."]}}